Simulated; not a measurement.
{"formula": "Li3PO4", "space_group": "Pmn2_1", "property": "point defect", "of": {"defect": "interstitial H"}, "method": {"name": "r²SCAN supercell at one k-point, searched from several starting structures in PBEsol, corrected for its size, and set against HSE06's band edges", "program": "VASP 6.6.1, with our DFT code for the band edges and the permittivity, and pydefect 0.10.1 for the correction", "known_error": "Hydrogen's levels were 0.07 eV from measured ones on average in eight semiconductors, though in wide gaps it came out deep where a shallow state is also seen; formation energies were 0.5 eV off for Schottky and Frenkel pairs, nearly all in halides, and a like calculation of neutral oxygen vacancies was 0.8 eV off."}, "notes": ["Charges from +1 to −1 were calculated, in a supercell of 128 atoms whose images lie 11.4 Å apart. There, at one mean-value k-point, away from Γ, VASP relaxed eleven defect structures with PBEsol, and then, with r²SCAN, the best at each charge that the defect held. A relaxation stops, often at its first step in the second functional, once it is predicted to gain under 4 meV more in the first or 8 meV in the second, and that gain is counted. One that runs out of steps may have up to 50 meV left. The size correction (after Kumagai and Oba) uses a static permittivity of 5.0 to 5.7 by axis.", "Only its likeliest places were calculated, so a lower one may have been missed. Only the nearest neighbours are listed, so longer bonds may be left out. HSE06 often makes so wide a gap too narrow, by a few tenths of an eV or, in the widest, by over 2 eV, so levels may lie further from one edge or both than is given, and one just inside the true gap may be missed. The edges' error also passes into the formation energies of charged states, and of those with a shallow or localised carrier.", "The remaining notes are on the crystal's structure and ground state.", "The gap in r²SCAN is typically 20 to 30% too narrow, by our tests."], "structure": {"cell": {"a": 6.086, "b": 5.213, "c": 4.83}, "sites": [["Li", "2a", 0, 0.1581, 0], ["Li", "4b", 0.2473, 0.3272, 0.5009], ["P", "2a", 0, 0.8254, 0.509], ["O", "2a", 0, 0.1065, 0.4072], ["O", "2a", 0, 0.8198, 0.8285], ["O", "4b", 0.2082, 0.6865, 0.4026]], "relaxed_in": "r²SCAN", "starting_structure": "a measured one from the Crystallography Open Database"}, "values": {"host_band_gap_eV": 8.01, "stable_charges": [1, -1], "transition_levels": [{"charges": "+1/-1", "above_valence_band_eV": 4.83, "below_conduction_band_eV": 3.18}], "formation_energy_with_fermi_level_at_valence_band_top_eV": {"+1": -1.51, "0": 3.57, "-1": 8.14}, "formation_energy_with_fermi_level_in_mid_gap_eV": 2.49, "growth_for_these_energies": {"favours_the_defect": "most", "chemical_potentials_from_elements_at_0_K_eV": {"H": -0.71}, "in_equilibrium_with": ["H₂ gas at 1000 K and 1 bar"]}, "capture_of_a_carrier": {"charge_before": -1, "captures": "hole", "zero_phonon_line_eV": 4.57, "relaxation_energy_eV": 2.33, "mean_phonon_energy_meV": 66, "huang_rhys_factor": 35.1, "classical_barrier_to_nonradiative_capture_eV": 0.54, "emission_peak_if_radiative_eV": 2.24, "emission_width_at_300_K_eV": 1.0}}, "ground_state": {"method": "r²SCAN", "program": "our DFT code", "energy_above_hull_meV_per_atom": 0, "magnetic_order": "none"}, "notes_on_the_results": {"notes": ["Aligned by the mean electrostatic potential, HSE06's valence-band top lies 0.87 eV below r²SCAN's, and its conduction-band bottom 0.32 eV above r²SCAN's, whose gap is 6.82 eV with the supercell's settings. Unless it is said below, a deep level stays put while those edges move, so its depth changes by that edge's shift.", "The level (+1/−1) takes more than one electron at once (negative U), and there the charge 0 lies 0.26 eV higher.", "At a charge of +1, it has 1 O at 1.05 Å. At a charge of −1, it has 1 P at 1.56 Å and 2 Li at 1.80 Å.", "At a charge of −1 the defect can capture a hole from the valence-band top, which frees 4.57 eV. The atoms then move, by 2.4 amu^½ Å in mass-weighted distance, and give 2.33 eV to phonons, so the emission peaks at 2.24 eV. Of that relaxation, 0.40 eV is the correction for the cell's size, mostly for the ions' polarisation beyond it. The motion and its forces are only those within the cell. By the forces that set off that motion, the phonons' mean energy is 66 meV, and so the Huang–Rhys factor is 35. That makes the band 0.93 eV wide at half its height in the cold, and 1.00 eV at 300 K. The two states' parabolas cross 0.54 eV up, which is the classical barrier to capture without light. Any error in HSE06's gap passes into these energies. This capture is at the level (0/−1), 4.57 eV above the valence-band top and 3.44 eV below the conduction-band bottom. That isn't among the levels above, since the state at a charge of 0 misses being stable by 0.26 eV where it comes nearest. In that state, with one unpaired electron and 58% of the atoms' spin on one H, it has 5 Li at 1.97 to 2.34 Å, 5 O at 2.08 to 2.39 Å and 1 P at 2.27 Å. Stiff modes rule the phonons' mean energy, so the Huang–Rhys factor is a lower bound. The hole is taken from its band's edge, though by this method it first traps itself in this crystal, by 0.95 eV, which would lower the zero-phonon line by as much. In our tests in GaN, this method's emission peaks were 0.15 to 0.9 eV too low.", "H₂ is taken as no richer than at 1000 K and 1 bar, and all else is at 0 K. Steam and hydrogen's other gaseous compounds are counted only as solids at 0 K, so in a crystal that hydrogen reduces easily the true formation energy is higher. With the Fermi level less than 1.51 eV above the valence-band top its energy is below zero, so it would form until it had pushed the Fermi level back."]}, "run_times": {"this_property": ["Our DFT code, r²SCAN single point (16 atoms, 72 k-points): 5 s on 4 vCPUs (AMD EPYC 9R45).", "Our DFT code, HSE06 single point with band energies (16 atoms, 36 k-points, bands at 4 k-points): 35 s on 16 vCPUs (AMD EPYC).", "Our DFT code, r²SCAN single point with band energies (16 atoms, 108 k-points, bands at 4 k-points): 9 s on 4 vCPUs (AMD EPYC).", "Our DFT code, r²SCAN DFPT Γ-point phonons, permittivity and Born charges with their ground state (16 atoms, 72 k-points, further k-points of its own for the field's response): 23 s on 16 vCPUs (AMD EPYC).", "pydefect, finite-size charge corrections, 12 runs: 2 to 3 s each on 4 vCPUs (AMD EPYC), summing to 25 s.", "Its runs, timed or not, include those on the perfect crystal, and any on an element, but not those behind its hull of competing phases."]}}